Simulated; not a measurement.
{"formula": "TlGa2F9", "space_group": "P321", "property": "orbital make-up of the electronic states", "method": {"name": "r²SCAN, with Löwdin's projections of the states", "program": "our DFT code", "known_error": "In our tests on 61 crystals, our DFT code and VASP agreed within 0.05 eV on a centre and 1 point on a share nine times in ten, but another choice of orbitals often changes a share by 10 to 60% of itself, and typically moves a centre by 0.1 eV, or by 0.3 for an early metal's d and 0.7 for a metal's p."}, "notes": ["Our DFT code projects the states on free atoms' orbitals, made orthogonal by Löwdin's method, and our own script averages over energy, so counts and shares are approximate.", "A shell's centre is the mean energy of the middle 80% of its filled states, over all its element's atoms, and its marks are the means around their 10% and 90% points. Its count includes its share of the bonds, so a formally empty shell has one too.", "What a shell has below the lowest energy that is counted, as in the 2s bands of N, O and F, is left out, so its count can be short.", "Energies are from the valence-band top, and states are counted down to −12 eV, or −17 for Tl 6s and Ga 4s. A shell may have gaps between its marks, so its centre is a mean and needn't be a level. Weight in a distant band can pull a mark far out, and the centre too.", "The shares of the highest filled and the lowest empty state are means over any states that are degenerate with them. Those within 0.3 eV can differ, since a flatter band nearby can outweigh that state.", "The rest of the states lies in shells that aren't named, such as most elements' outer s, or in no orbital, as between the atoms.", "These states are calculated without spin–orbit coupling, which would split Tl 6p.", "The remaining notes are on the crystal's structure and ground state.", "The gap of a halide in r²SCAN is typically 25 to 35% too narrow, by our tests."], "values": {"filled_shells": {"Tl 6s": {"electrons_per_atom": 0.6, "centre_eV": -4.5, "lower_mark_eV": -5.5, "upper_mark_eV": -2.4}, "Tl 6p": {"electrons_per_atom": 0.5, "centre_eV": -2.3, "lower_mark_eV": -3.8, "upper_mark_eV": -1.2}, "Ga 4s": {"electrons_per_atom": 0.4, "centre_eV": -4.97, "lower_mark_eV": -6.3, "upper_mark_eV": -3.3}, "Ga 4p": {"electrons_per_atom": 0.6, "centre_eV": -2.8, "lower_mark_eV": -4.5, "upper_mark_eV": -1.6}, "F 2p": {"electrons_per_atom": 5.6, "centre_eV": -1.33, "lower_mark_eV": -4.0, "upper_mark_eV": -0.2}}, "shares_within_0.3_eV_of_the_valence_band_top_percent": {"F 2p": 98, "the rest": 2}, "shares_within_0.3_eV_of_the_conduction_band_bottom_percent": {"Tl 6s": 50, "F 2p": 22, "Ga 4s": 13, "Ga 4p": 3, "Tl 6p": 1, "the rest": 11}, "shares_of_the_highest_filled_state_percent": {"F 2p": 95, "the rest": 4}, "shares_of_the_lowest_empty_state_percent": {"Tl 6s": 51, "F 2p": 20, "Ga 4s": 17, "Ga 4p": 1, "the rest": 11}}, "structure": {"cell": {"a": 4.96, "c": 7.144}, "sites": [["Tl", "1a", 0, 0, 0], ["Ga", "2d", "1/3", "2/3", 0.35], ["F", "3f", 0.6265, 0, 0.5], ["F", "6g", 0.0343, 0.3533, 0.1928]], "relaxed_in": "r²SCAN", "starting_structure": "a calculated one, made by putting other elements into a structure from the Materials Project or the Crystallography Open Database and relaxing it with the learned potential PET-OMat"}, "ground_state": {"method": "r²SCAN", "program": "our DFT code", "energy_above_hull_meV_per_atom": 25, "magnetic_order": "none"}, "run_times": {"this_property": ["Our DFT code, r²SCAN single point with density of states (12 atoms, 144 k-points, 1,352-point k-mesh for the density of states): 16 s on 16 vCPUs (Intel Xeon)."]}}